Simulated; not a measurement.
{"formula": "BaMg2GaSi", "space_group": "I4mm", "property": "optical response and colour of a metal", "method": {"name": "r²SCAN", "program": "dft", "known_error": "In our tests on 21 metals, its reflectance near 633 nm missed the measured one by 4 percentage points in the median, but by 19 to 28 in copper, TiN and AuAl₂, and in an earlier test by 38 in VN."}, "notes": ["The spectrum is that of independent particles, without local fields or spin–orbit coupling. The free electrons' damping isn't calculated, but taken as 0.1 eV. The transitions between bands are smeared by 0.1 eV, and their lifetimes, which would smooth peaks and dips, are left out.", "A reflectance is a flat surface's at normal incidence, and the colour is that of its mirror reflection in daylight. They and ε are means over polarisations. The film is free-standing and has that mean ε, and the sunlight is AM1.5G. The sphere is far smaller than the wavelength, and a value for a range is a mean over photon energy. The dip is the lowest clear local minimum from 390 to 750 nm, and its place is only rough.", "The lowest plasmon is taken as the first energy at which ε₁ rises through zero with an ε₂ under 2, or under 5 if that zero is sharp. The strongest peak of energy loss can lie far higher. Over 8 eV ε₁ often grazes zero, so the plasmon can be many eV wide, and another zero could have counted. Its energy hasn't been tested against measurement."], "structure": {"cell": {"a": 4.644, "c": 11.496}, "sites": [["Ba", "2a", 0, 0, 0], ["Mg", "4b", 0, 0.5, 0.2453], ["Ga", "2a", 0, 0, 0.3877], ["Si", "2a", 0, 0, 0.6071]], "relaxed_in": "r²SCAN", "starting_structure": "a calculated one from the Open Quantum Materials Database"}, "values": {"unscreened_plasma_energy_of_free_electrons_eV": 3.66, "least_unscreened_plasma_energy_over_polarisations_eV": 2.84, "polarisation_of_plasmon_and_onset": "across c", "lowest_plasmon_eV": 11.67, "interband_onset_eV": null, "reflectance_percent": {"450 nm": 49, "550 nm": 45, "633 nm": 50, "650 nm": 51}, "permittivity_at_633_nm": {"ε1": 1.4, "ε2": 17}, "dip_in_reflectance": {"wavelength_nm": 520, "reflectance_percent": 43}, "interband_ε2": {"0.5 eV": 9.5, "0.75 eV": 10, "1 eV": 17, "1.25 eV": 19, "1.5 eV": 20, "2 eV": 17, "3 eV": 14, "5 eV": 5.4}, "colour_CIELAB": {"L*": 74, "a*": 6, "b*": -2, "C*": 6}, "sunlight_absorbed_by_an_opaque_piece_percent": 50, "daylight_through_a_10_nm_film_percent": 30, "width_of_hyperbolic_range_eV": 0.16, "absorption_of_a_small_sphere_in_water_um2_per_um3": {"400 to 700 nm": 16, "700 to 1350 nm": 6.2}, "mean_interband_ε2_from_800_to_2500_nm": 16}, "ground_state": {"method": "r²SCAN", "program": "dft", "energy_above_hull_meV_per_atom": 0, "magnetic_order": "none"}, "notes_on_the_results": {"notes": ["The free electrons' plasma energy is 3.66 eV (4.0 across c and 2.8 along c). The plasmon is given for light polarised across c, where the crystal conducts best. That polarisation's ε₁ first rises through zero at 1.01 eV, but with an ε₂ of 9.3 that is too damped to count as a plasmon. The lowest zero that is sharp, or has little loss, is the plasmon at 11.67 eV.", "Up to 8 eV, the mean ε₂ of the transitions between bands has local peaks of 20 at 1.4 eV and 17 at 2.8 eV. For light polarised across c, the ε₂ of the transitions between bands is already over 1 at 0.3 eV, the lowest energy that is looked at, so no onset is given. A clear window, in which it stays under 1 just above the plasmon, is looked for only where the plasmon lies under 5 eV.", "At 633 nm, by axis, ε is 3.3 + 17i across c and −2.6 + 18i along c. Depending on the polarisation, it reflects 48% across c and 55% along c, a contrast of 7 points.", "The absorption of a small sphere of it in water has no strong, clear peak between 0.5 and 5 eV, but rises to 101 μm² per μm³ by 5 eV. The sphere's plasmon needs ε₁ near −3.5 and a small ε₂.", "From 0.58 eV to 0.74 eV the crystal is hyperbolic: ε₁ is negative for one polarisation and positive for another, and in both larger in size than ε₂. The loss matters least at 0.62 eV, where ε is −24 + 18i across c and 17 + 13i along c. Its lower end is set by the positive ε₁, and just beyond it ε is 13 + 13i along c. Its upper end is set by the negative ε₁, and just beyond it ε is −13 + 13i across c."]}, "run_times": {"this_property": ["r²SCAN single point with independent-particle optics (5 atoms, 512 k-points, 40 empty bands, k·p interpolation between the k-points): 3.1 min on 4 vCPUs (AMD EPYC)."]}}